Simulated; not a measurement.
{"formula": "BaSr3Al8", "space_group": "R3m", "property": "electric field gradients and quadrupole couplings", "method": {"name": "r²SCAN", "program": "dft", "known_error": "In our tests on 74 crystals, 83 quadrupole couplings of various elements lay typically 10% from the measured ones, and within 25% four times in five, though small ones can be far off."}, "notes": ["The gradients are for atoms at rest. Vzz is the tensor's principal value of largest size. A coupling is the size of eQVzz/h, for the isotope's tabulated quadrupole moment Q (Stone, IAEA, INDC(NDS)-0833, 2021). A site's number counts its element's sites in the structure's order."], "caution": "Some of these results are doubtful; see the notes after them.", "values": {"sites": {"Ba": {"Vzz_1e21_V_per_m2": -0.52, "asymmetry": 0.0, "isotope": "137Ba", "quadrupole_coupling_size_MHz": 2.98, "highest_NQR_line_MHz": 1.49}, "Sr1": {"Vzz_1e21_V_per_m2": 0.74, "asymmetry": 0.0, "isotope": "87Sr", "quadrupole_coupling_size_MHz": 5.48, "highest_NQR_line_MHz": 0.913}, "Sr2": {"Vzz_1e21_V_per_m2": 0.22, "asymmetry": 0.0, "isotope": "87Sr", "quadrupole_coupling_size_MHz": 1.59, "highest_NQR_line_MHz": 0.265}, "Sr3": {"Vzz_1e21_V_per_m2": -0.67, "asymmetry": 0.0, "isotope": "87Sr", "quadrupole_coupling_size_MHz": 4.93, "highest_NQR_line_MHz": 0.821}, "Al1": {"Vzz_1e21_V_per_m2": 1.15, "asymmetry": 0.0, "Vzz_axis": "along c", "isotope": "27Al", "quadrupole_coupling_size_MHz": 4.09, "highest_NQR_line_MHz": 1.23}, "Al2": {"Vzz_1e21_V_per_m2": 0.71, "asymmetry": 0.0, "Vzz_axis": "along c", "isotope": "27Al", "quadrupole_coupling_size_MHz": 2.52, "highest_NQR_line_MHz": 0.755}, "Al3": {"Vzz_1e21_V_per_m2": 0.94, "asymmetry": 0.13, "Vzz_axis": "at 39° to its shortest bond (to Al)", "isotope": "27Al", "quadrupole_coupling_size_MHz": 3.33, "highest_NQR_line_MHz": 0.997}, "Al4": {"Vzz_1e21_V_per_m2": 0.97, "asymmetry": 0.11, "Vzz_axis": "at 31° to its shortest bond (to Al)", "isotope": "27Al", "quadrupole_coupling_size_MHz": 3.43, "highest_NQR_line_MHz": 1.03}}}, "structure": {"cell": {"a": 5.887, "c": 28.841}, "sites": [["Ba", "3a", 0, 0, 0], ["Sr", "3a", 0, 0, 0.125], ["Sr", "3a", 0, 0, 0.5003], ["Sr", "3a", 0, 0, 0.6252], ["Al", "3a", 0, 0, 0.3129], ["Al", "3a", 0, 0, 0.8122], ["Al", "9b", 0.1664, 0.8336, 0.3972], ["Al", "9b", 0.1668, 0.8332, 0.8947]], "relaxed_in": "r²SCAN", "starting_structure": "a calculated one from the Alexandria database"}, "ground_state": {"method": "r²SCAN", "program": "dft", "energy_above_hull_meV_per_atom": 37, "magnetic_order": "none"}, "notes_on_the_results": {"notes": ["By Löwdin's projections, Al1's p orbital along the axis of Vzz holds 0.61 electrons, and the two across it 0.73 each on average; Al3's p orbital along the axis of Vzz holds 0.63 electrons, and the two across it 0.74 each on average; Al4's p orbital along the axis of Vzz holds 0.62 electrons, and the two across it 0.75 each on average. These counts move charge from anions to cations, so they compare only between sites with like neighbours, and to about 0.03 electron. In our tests an imbalance of under 0.2 electron followed the gradient poorly.", "At Ba, Sr1, Sr2 and Sr3, a coarser mesh of k-points may change the gradient by up to a quarter, or by 0.04 × 10²¹ V/m² where it is small."]}, "run_times": {"this_property": ["r²SCAN single point with electric field gradients (12 atoms, 864 k-points): 13 s on 16 vCPUs (AMD EPYC).", "r²SCAN single point with electric field gradients (12 atoms, 338 k-points): 18 s on 4 vCPUs (AMD EPYC).", "r²SCAN single point (12 atoms, 338 k-points): 27 s on 4 vCPUs (AMD EPYC).", "Together these used 6.5 vCPU-minutes."]}}